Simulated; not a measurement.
{"formula": "MnF2", "space_group": "P4_2/mnm", "property": "sound speeds, the Debye temperature, and rough estimates of the thermal conductivity", "method": {"name": "Christoffel's equation for sound, starting from the crystal as relaxed in SCAN", "program": "VASP 6.6.1", "run_in": "SCAN", "by_quantity": ["Debye temperature, longitudinal speed of sound, transverse speed of sound: SCAN, from the elastic constants"], "in_general": "The elastic constants, from strained cells in the ground state's own method, give the speeds and the Debye temperature. Cahill's model gives the conductivity of a glass, and Slack's formula a rough one for the crystal, with no scattering calculated and the anharmonicity guessed from Poisson's ratio. In our test on 51 measured crystals, with r²SCAN's elastic constants, Slack's was typically off by a factor of 2.6, either way. The ground state's own program gives the stresses. Our own scripts fit the elastic constants to them, and apply the published formulas."}, "values": {"longitudinal_sound_speed_of_a_polycrystal_in_km/s": 6.0, "shear_sound_speed_of_a_polycrystal_in_km/s": 2.77, "Debye_mean_of_the_sound_speeds_in_km/s": 3.02, "highest_sound_speed_in_any_direction_in_km/s": 6.77, "lowest_sound_speed_in_any_direction_in_km/s": 1.7, "acoustic_impedance_of_a_polycrystal_in_MRayl": 23.9, "Debye_temperature_from_the_elastic_constants_in_K": 384, "least_lattice_thermal_conductivity_at_300_K_by_Cahill's_model_in_W/(m_K)": 1.0, "lattice_thermal_conductivity_at_300_K_by_Slack's_formula_in_W/(m_K)": 2.4}, "structure": {"cell": {"a": 4.847, "c": 3.29}, "sites": [["Mn", "2a", 0, 0, 0], ["F", "4f", 0.3041, 0.3041, 0]], "relaxed_in": "SCAN", "starting_structure": "a measured one from the Crystallography Open Database"}, "notes_on_the_results": {"notes": ["Sound, from the elastic constants by VASP's SCAN: in a polycrystal 6.00 km/s lengthwise and 2.77 in shear, from a bulk modulus of 103 GPa, a shear modulus of 30.7 GPa and a density of 3.99 g/cm³. Its acoustic impedance is 23.9 MRayl.", "The three waves' speeds in km/s are 5.44, 4.37 and 2.63 along a; 6.59, 2.63 and 2.63 along c. Over all directions they range from 1.70 to 6.77.", "Debye temperature: 384 K, from a mean speed of 3.02 km/s, which is over the single crystal's directions and weights the slowest waves most.", "Cahill's model gives 1.00 W/(m K) at 300 K for the conductivity that its lattice would have as a glass, which is roughly the least that it could have.", "Slack's formula gives 2.4 W/(m K) at 300 K, for 6 atoms in the primitive cell and a Grüneisen parameter of 2.25, which is only guessed from Poisson's ratio, 0.36. No scattering of phonons was calculated."]}, "run_times": {"this_calculation": ["The learned potential PET-OMat, finite-difference Hessian to precondition DFT's relaxation, 5 runs (6 atoms): 8 to 10 s each on 4 vCPUs (Intel Xeon), summing to 46 s.", "VASP, SCAN relaxation in a fixed cell for the elastic constants, 5 runs (6 atoms, 216 k-points, spin-polarised): from 3.7 min (2 steps) to 7.9 min (3 steps) on 16 vCPUs, summing to 31 min.", "Together these used 8.2 vCPU-hours."]}}